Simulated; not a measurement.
{"material": "monolayer BiOI on VSe₂", "family": "contacts to monolayer semiconductors", "design": {"channel": "BiOI", "contact": "VSe2", "face": null}, "system": "monolayer BiOI on VSe₂", "channel": "BiOI", "contact": "VSe₂", "contact_structure": "1T", "contact_face": "(0001)", "method": "One unstrained sheet on a slab of the contact, relaxed in r²SCAN+rVV10 by our DFT code, with 0.1 eV of Gaussian smearing, from a structure that the learned potential PET-MAD had chosen and relaxed. The Fermi level and the electrostatic potential are from r²SCAN+rVV10 single points in our DFT code. The work of separation is from r²SCAN+rVV10 single points on the whole and its two parts, in our DFT code. The free sheet's HSE06 band edges, from our DFT code, with spin–orbit shifts from HSE06 runs with and without the coupling in our DFT code, are placed by the electrostatic potential at the sheet's innermost atoms. The values are the cells' weighted mean. The contact's top face has distorted and its underside hasn't, so the change in the vacuum level is counted from that top face, with the sheet removed and the contact's atoms left in place. That face's work function is from a single point on each bare slab, in r²SCAN+rVV10 in our DFT code, and wasn't checked against experiment. The check against measurements used spin–orbit shifts from r²SCAN+rVV10 in VASP, and wasn't repeated with the shifts that are used here.", "check_against_measurements": {"summary": "Against published spectra of 18 monolayers on clean conductors (such as those of Bruix et al.), hole barriers were 0.20 eV off (root mean square, and 0.64 at worst), and the change from one channel to another 0.13 eV off, while three monolayer transistors' electron barriers (Xing et al. and Liu et al.) were 0.16 to 0.63 eV under the calculated ones. The change from one contact to another is much less sure: in those spectra it was 0.23 eV off, no better than predicting no change (0.20), and in devices, mostly of thicker flakes that were calculated as one sheet, it was 0.34 eV off against 0.42, a gain that rests on one laboratory's series, with only 5 of 14 large calculated changes measured at half their size or more. One more measured contact gave no result, as its relaxation didn't settle. A later comparison, with one spectrum each of MoSSe, WSSe, PtTe₂, phosphorene, arsenene and PbI₂ (such as that of Sakano et al.), was worse: their hole barriers were 0.38 eV off (0.73 for phosphorene), and a change of channel 0.41 eV, against 0.73 for predicting none. Beyond those, only the dichalcogenides of Mo and W, PtSe₂, InSe and GaSe were compared. The other properties, the metallic compounds and most of the other contacts weren't.", "properties": {"electron barrier": {"bar": "missed, with an error of 0.23 eV in a change of contact in spectra, against 0.20 for predicting no change, though it met the bar in devices and, over all the spectra, for a change of channel", "least_change_taken_as_resolved": "0.45 eV"}, "hole barrier": {"bar": "missed, with an error of 0.23 eV in a change of contact in spectra, against 0.20 for predicting no change, though it met the bar in devices and, over all the spectra, for a change of channel", "least_change_taken_as_resolved": "0.45 eV"}}, "failed": {"a barrier's change between two contacts, against spectra": "an error in a change of 0.23 eV, against a bar of 0.40 and 0.20 for predicting no change, though it beat that against devices"}}, "limits": "This is an ideal, clean and static contact to an undoped sheet, unlike a metal that is evaporated straight onto one. The free sheet's edges are moved rigidly, which leaves out the contact's screening of the gap and the mixing of their states. Barriers read from transistors can be far lower. Only pure Fe, Co and Ni have spin, and no charge density wave is looked for, though a contact's free top layer can relax into one. The sheet can shift one thin slab's work function by up to about 0.3 eV.", "definitions": "The electron barrier is the sheet's conduction edge less the Fermi level, and the hole barrier the Fermi level less its valence edge. The spacing is between the two facing planes of atoms. The work of separation parts the two without letting either relax.", "free_sheet": {"structure": "matlockite type", "lattice_A": [3.984, 3.984], "ionisation_energy_eV": 6.767, "electron_affinity_eV": 4.824}, "values": {"electron_barrier_eV": 0.27, "hole_barrier_eV": 1.674, "work_function_of_slab_underside_eV": 5.217, "work_function_of_bare_top_face_eV": 5.244, "vacuum_level_change_on_adding_sheet_eV": -0.121, "rigid_work_of_separation_J_per_m2": 0.245, "spacing_between_outer_planes_A": 3.539}, "cells": [{"contact_thickness": "2 layers", "contact_strains": [0.0146, -0.0237], "area_A2": 47.63, "weight": 0.497, "values": {"electron_barrier_eV": 0.274, "hole_barrier_eV": 1.669, "work_function_of_slab_underside_eV": 5.196, "work_function_of_bare_top_face_eV": 5.251, "vacuum_level_change_on_adding_sheet_eV": -0.121, "rigid_work_of_separation_J_per_m2": 0.253, "spacing_between_outer_planes_A": 3.486}, "largest_force_eV_per_A": 0.026, "structure_from_learned_potential": {"cell_A": [[3.984, 3.984, 0.0], [-7.969, 3.984, 0.0], [0.0, 0.0, 33.158]], "symbols": ["Bi", "I", "Bi", "O", "O", "I", "Bi", "I", "Bi", "O", "O", "I", "Bi", "I", "Bi", "O", "O", "I", "Se", "Se", "Se", "Se", "Se", "V", "V", "V", "V", "V", "Se", "Se", "Se", "Se", "Se", "Se", "Se", "Se", "Se", "Se", "V", "V", "V", "V", "V", "Se", "Se", "Se", "Se", "Se"], "positions_A": [[-3.366, 9.192, 24.29], [-1.375, 11.185, 26.158], [-1.38, 11.182, 21.848], [-3.366, 11.184, 23.062], [-1.374, 9.193, 23.061], [-3.361, 9.206, 19.968], [0.62, 5.21, 24.292], [2.609, 7.2, 26.158], [2.609, 7.2, 21.847], [0.617, 7.199, 23.062], [2.61, 5.207, 23.062], [0.608, 5.201, 19.963], [0.618, 9.192, 24.29], [2.608, 11.185, 26.158], [2.607, 11.181, 21.847], [0.62, 11.183, 23.062], [2.61, 9.192, 23.061], [0.626, 9.194, 19.964], [0.772, 3.153, 16.44], [-0.029, -0.042, 16.436], [-1.62, 5.55, 16.439], [-2.412, 2.365, 16.439], [-4.817, 4.749, 16.437], [-1.068, 3.704, 14.88], [2.11, 4.493, 14.88], [-3.471, 6.075, 14.873], [-4.263, 2.903, 14.879], [-6.666, 5.284, 14.873], [-0.537, 1.852, 13.321], [-5.319, 6.631, 13.321], [-2.923, 4.241, 13.32], [0.266, 5.042, 13.322], [-6.114, 3.442, 13.32], [0.797, 3.188, 10.12], [0.0, 0.0, 10.12], [-1.594, 5.578, 10.12], [-2.391, 2.391, 10.12], [-4.781, 4.781, 10.12], [-1.062, 3.719, 8.564], [2.125, 4.516, 8.564], [-3.453, 6.11, 8.564], [-4.25, 2.922, 8.564], [-6.641, 5.313, 8.564], [-0.531, 1.859, 7.0], [-5.313, 6.641, 7.0], [-2.922, 4.25, 7.0], [0.266, 5.047, 7.0], [-6.11, 3.453, 7.0]]}, "structure_after_dft": {"cell_A": [[3.984, 3.984, 0.0], [-7.969, 3.984, 0.0], [0.0, 0.0, 33.158]], "symbols": ["Bi", "I", "Bi", "O", "O", "I", "Bi", "I", "Bi", "O", "O", "I", "Bi", "I", "Bi", "O", "O", "I", "Se", "Se", "Se", "Se", "Se", "V", "V", "V", "V", "V", "Se", "Se", "Se", "Se", "Se", "Se", "Se", "Se", "Se", "Se", "V", "V", "V", "V", "V", "Se", "Se", "Se", "Se", "Se"], "positions_A": [[-3.365, 9.202, 24.224], [-1.371, 11.194, 26.078], [-1.373, 11.193, 21.782], [-3.365, 11.196, 23.002], [-1.371, 9.205, 23.004], [-3.355, 9.21, 19.938], [0.623, 5.22, 24.224], [2.613, 7.21, 26.079], [2.616, 7.213, 21.782], [0.619, 7.209, 23.003], [2.612, 5.218, 23.004], [0.606, 5.204, 19.92], [0.621, 9.202, 24.224], [2.612, 11.195, 26.078], [2.612, 11.195, 21.782], [0.623, 11.195, 23.004], [2.614, 9.2, 23.002], [0.624, 9.206, 19.934], [0.735, 3.098, 16.406], [-0.135, -0.145, 16.48], [-1.668, 5.552, 16.406], [-2.394, 2.369, 16.46], [-4.915, 4.654, 16.471], [-0.982, 3.852, 14.928], [2.061, 4.519, 14.889], [-3.765, 5.965, 14.84], [-4.144, 2.886, 14.905], [-6.82, 4.995, 14.834], [-0.581, 1.814, 13.335], [-5.459, 6.546, 13.322], [-2.955, 4.22, 13.312], [0.257, 5.044, 13.279], [-6.192, 3.314, 13.342], [0.797, 3.188, 10.186], [0.0, 0.0, 10.186], [-1.594, 5.578, 10.186], [-2.391, 2.391, 10.186], [-4.781, 4.781, 10.186], [-1.062, 3.719, 8.633], [2.125, 4.516, 8.633], [-3.453, 6.11, 8.633], [-4.25, 2.922, 8.633], [-6.641, 5.313, 8.633], [-0.531, 1.859, 7.066], [-5.313, 6.641, 7.066], [-2.922, 4.25, 7.066], [0.266, 5.047, 7.066], [-6.11, 3.453, 7.066]]}}, {"contact_thickness": "2 layers", "contact_strains": [0.0134, -0.0044], "area_A2": 174.64, "weight": 0.503, "values": {"electron_barrier_eV": 0.265, "hole_barrier_eV": 1.678, "work_function_of_slab_underside_eV": 5.238, "work_function_of_bare_top_face_eV": 5.238, "vacuum_level_change_on_adding_sheet_eV": -0.12, "rigid_work_of_separation_J_per_m2": 0.238, "spacing_between_outer_planes_A": 3.591}, "largest_force_eV_per_A": 0.012, "structure_from_learned_potential": {"cell_A": [[3.984, 7.969, 0.0], [-15.938, 11.953, 0.0], [0.0, 0.0, 33.128]], "symbols": ["Bi", "I", "Bi", "O", "O", "I", "Bi", "I", "Bi", "O", "O", "I", "Bi", "I", "Bi", "O", "O", "I", "Bi", "I", "Bi", "O", "O", "I", "Bi", "I", "Bi", "O", "O", "I", "Bi", "I", "Bi", "O", "O", "I", "Bi", "I", "Bi", "O", "O", "I", "Bi", "I", "Bi", "O", "O", "I", "Bi", "I", "Bi", "O", "O", "I", "Bi", "I", "Bi", "O", "O", "I", "Bi", "I", "Bi", "O", "O", "I", "Se", "Se", "Se", "Se", "Se", "Se", "Se", "Se", "Se", "Se", "Se", "Se", "Se", "Se", "Se", "Se", "Se", "Se", "V", "V", "V", "V", "V", "V", "V", "V", "V", "V", "V", "V", "V", "V", "V", "V", "V", "V", "Se", "Se", "Se", "Se", "Se", "Se", "Se", "Se", "Se", "Se", "Se", "Se", "Se", "Se", "Se", "Se", "Se", "Se", "Se", "Se", "Se", "Se", "Se", "Se", "Se", "Se", "Se", "Se", "Se", "Se", "Se", "Se", "Se", "Se", "Se", "Se", "V", "V", "V", "V", "V", "V", "V", "V", "V", "V", "V", "V", "V", "V", "V", "V", "V", "V", "Se", "Se", "Se", "Se", "Se", "Se", "Se", "Se", "Se", "Se", "Se", "Se", "Se", "Se", "Se", "Se", "Se", "Se"], "positions_A": [[-19.582, 25.185, 24.263], [-17.592, 27.173, 26.125], [-17.597, 27.177, 21.818], [-19.584, 27.177, 23.038], [-17.595, 25.18, 23.028], [-19.584, 25.163, 19.94], [-19.582, 29.174, 24.265], [-17.594, 31.161, 26.128], [-17.595, 31.162, 21.822], [-19.583, 31.166, 23.039], [-17.593, 29.168, 23.032], [-19.587, 29.17, 19.96], [-15.598, 21.201, 24.247], [-13.609, 23.192, 26.114], [-13.612, 23.196, 21.8], [-15.602, 23.19, 23.02], [-13.608, 21.203, 23.015], [-15.614, 21.184, 19.918], [-15.597, 25.182, 24.252], [-13.608, 27.173, 26.117], [-13.615, 27.18, 21.803], [-15.603, 27.173, 23.027], [-13.61, 25.182, 23.018], [-15.615, 25.173, 19.922], [-15.597, 29.166, 24.258], [-13.607, 31.157, 26.121], [-13.616, 31.163, 21.81], [-15.602, 31.158, 23.033], [-13.611, 29.164, 23.023], [-15.609, 29.155, 19.921], [-11.615, 17.227, 24.249], [-9.629, 19.22, 26.119], [-9.622, 19.21, 21.807], [-11.613, 19.217, 23.017], [-9.62, 17.231, 23.026], [-11.589, 17.25, 19.927], [-11.615, 21.208, 24.245], [-9.628, 23.202, 26.115], [-9.625, 23.196, 21.803], [-11.614, 23.197, 23.014], [-9.621, 21.214, 23.02], [-11.605, 21.228, 19.913], [-11.615, 25.19, 24.245], [-9.626, 27.182, 26.113], [-9.626, 27.181, 21.8], [-11.616, 27.177, 23.015], [-9.622, 25.193, 23.016], [-11.618, 25.182, 19.909], [-7.629, 13.24, 24.265], [-5.641, 15.228, 26.128], [-5.642, 15.228, 21.824], [-7.628, 15.232, 23.037], [-5.639, 13.234, 23.034], [-7.632, 13.261, 19.944], [-7.631, 17.228, 24.262], [-5.643, 19.217, 26.127], [-5.64, 19.213, 21.821], [-7.627, 19.218, 23.031], [-5.638, 17.223, 23.035], [-7.617, 17.244, 19.924], [-7.632, 21.214, 24.256], [-5.644, 23.204, 26.123], [-5.637, 23.196, 21.814], [-7.628, 23.203, 23.024], [-5.636, 21.213, 23.032], [-7.601, 21.225, 19.927], [0.9, 6.678, 16.346], [0.452, 3.348, 16.344], [0.004, 0.019, 16.338], [-1.763, 8.672, 16.363], [-2.198, 5.35, 16.354], [-2.637, 2.03, 16.347], [-4.426, 10.67, 16.337], [-4.87, 7.344, 16.356], [-5.312, 4.024, 16.365], [-7.066, 12.642, 16.311], [-7.513, 9.333, 16.295], [-7.964, 6.022, 16.31], [-9.739, 14.628, 16.367], [-10.174, 11.308, 16.361], [-10.611, 7.988, 16.341], [-12.403, 16.622, 16.336], [-12.851, 13.304, 16.348], [-13.288, 9.98, 16.36], [-1.026, 6.9, 14.806], [-1.468, 3.572, 14.796], [2.07, 8.212, 14.791], [-3.676, 8.88, 14.807], [-4.117, 5.56, 14.814], [-0.58, 10.215, 14.814], [-6.333, 10.873, 14.757], [-6.771, 7.549, 14.768], [-3.233, 12.2, 14.788], [-9.006, 12.85, 14.8], [-9.447, 9.541, 14.782], [-5.899, 14.198, 14.764], [-11.658, 14.837, 14.805], [-12.106, 11.52, 14.813], [-8.564, 16.169, 14.811], [1.62, 4.892, 14.789], [-14.761, 13.522, 14.789], [-11.214, 18.162, 14.794], [-0.295, 5.116, 13.254], [-0.737, 1.79, 13.249], [2.805, 6.434, 13.248], [-2.943, 7.102, 13.265], [-3.39, 3.785, 13.263], [0.149, 8.436, 13.26], [-5.586, 9.091, 13.235], [-6.03, 5.769, 13.247], [-2.494, 10.42, 13.26], [-8.269, 11.086, 13.237], [-8.702, 7.768, 13.229], [-5.15, 12.415, 13.228], [-10.927, 13.065, 13.264], [-11.374, 9.75, 13.261], [-7.832, 14.403, 13.25], [-13.575, 15.062, 13.251], [-14.018, 11.738, 13.256], [-10.479, 16.383, 13.261], [0.885, 6.641, 10.095], [0.443, 3.32, 10.095], [0.0, 0.0, 10.095], [-1.771, 8.633, 10.095], [-2.214, 5.313, 10.095], [-2.656, 1.992, 10.095], [-4.427, 10.625, 10.095], [-4.87, 7.305, 10.095], [-5.313, 3.984, 10.095], [-7.084, 12.618, 10.095], [-7.526, 9.297, 10.095], [-7.969, 5.977, 10.095], [-9.74, 14.61, 10.095], [-10.182, 11.289, 10.095], [-10.625, 7.969, 10.095], [-12.396, 16.602, 10.095], [-12.839, 13.282, 10.095], [-13.282, 9.961, 10.095], [-1.033, 6.862, 8.552], [-1.476, 3.542, 8.552], [2.066, 8.19, 8.552], [-3.689, 8.854, 8.552], [-4.132, 5.534, 8.552], [-0.59, 10.182, 8.552], [-6.346, 10.847, 8.552], [-6.788, 7.526, 8.552], [-3.247, 12.175, 8.552], [-9.002, 12.839, 8.552], [-9.445, 9.518, 8.552], [-5.903, 14.167, 8.552], [-11.658, 14.831, 8.552], [-12.101, 11.511, 8.552], [-8.559, 16.159, 8.552], [1.623, 4.87, 8.552], [-14.757, 13.503, 8.552], [-11.216, 18.151, 8.552], [-0.295, 5.091, 7.0], [-0.738, 1.771, 7.0], [2.804, 6.419, 7.0], [-2.952, 7.084, 7.0], [-3.394, 3.763, 7.0], [0.148, 8.412, 7.0], [-5.608, 9.076, 7.0], [-6.05, 5.755, 7.0], [-2.509, 10.404, 7.0], [-8.264, 11.068, 7.0], [-8.707, 7.748, 7.0], [-5.165, 12.396, 7.0], [-10.92, 13.06, 7.0], [-11.363, 9.74, 7.0], [-7.821, 14.388, 7.0], [-13.577, 15.052, 7.0], [-14.019, 11.732, 7.0], [-10.478, 16.381, 7.0]]}, "structure_after_dft": {"cell_A": [[3.984, 7.969, 0.0], [-15.938, 11.953, 0.0], [0.0, 0.0, 33.128]], "symbols": ["Bi", "I", "Bi", "O", "O", "I", "Bi", "I", "Bi", "O", "O", "I", "Bi", "I", "Bi", "O", "O", "I", "Bi", "I", "Bi", "O", "O", "I", "Bi", "I", "Bi", "O", "O", "I", "Bi", "I", "Bi", "O", "O", "I", "Bi", "I", "Bi", "O", "O", "I", "Bi", "I", "Bi", "O", "O", "I", "Bi", "I", "Bi", "O", "O", "I", "Bi", "I", "Bi", "O", "O", "I", "Bi", "I", "Bi", "O", "O", "I", "Se", "Se", "Se", "Se", "Se", "Se", "Se", "Se", "Se", "Se", "Se", "Se", "Se", "Se", "Se", "Se", "Se", "Se", "V", "V", "V", "V", "V", "V", "V", "V", "V", "V", "V", "V", "V", "V", "V", "V", "V", "V", "Se", "Se", "Se", "Se", "Se", "Se", "Se", "Se", "Se", "Se", "Se", "Se", "Se", "Se", "Se", "Se", "Se", "Se", "Se", "Se", "Se", "Se", "Se", "Se", "Se", "Se", "Se", "Se", "Se", "Se", "Se", "Se", "Se", "Se", "Se", "Se", "V", "V", "V", "V", "V", "V", "V", "V", "V", "V", "V", "V", "V", "V", "V", "V", "V", "V", "Se", "Se", "Se", "Se", "Se", "Se", "Se", "Se", "Se", "Se", "Se", "Se", "Se", "Se", "Se", "Se", "Se", "Se"], "positions_A": [[-19.584, 25.186, 24.227], [-17.59, 27.173, 26.077], [-17.594, 27.179, 21.784], [-19.587, 27.177, 23.01], [-17.596, 25.181, 22.999], [-19.589, 25.166, 19.94], [-19.585, 29.171, 24.23], [-17.591, 31.16, 26.082], [-17.592, 31.164, 21.791], [-19.586, 31.166, 23.013], [-17.594, 29.168, 23.006], [-19.593, 29.166, 19.956], [-15.6, 21.202, 24.208], [-13.608, 23.193, 26.064], [-13.608, 23.199, 21.764], [-15.603, 23.192, 22.988], [-13.609, 21.203, 22.985], [-15.618, 21.188, 19.913], [-15.598, 25.181, 24.214], [-13.605, 27.174, 26.067], [-13.612, 27.184, 21.765], [-15.604, 27.176, 22.996], [-13.61, 25.183, 22.987], [-15.619, 25.179, 19.914], [-15.598, 29.166, 24.222], [-13.604, 31.157, 26.072], [-13.614, 31.166, 21.774], [-15.604, 31.159, 23.004], [-13.613, 29.165, 22.992], [-15.611, 29.157, 19.916], [-11.619, 17.224, 24.214], [-9.63, 19.222, 26.072], [-9.619, 19.207, 21.775], [-11.616, 19.217, 22.989], [-9.62, 17.229, 23.001], [-11.592, 17.242, 19.927], [-11.618, 21.206, 24.209], [-9.628, 23.204, 26.067], [-9.624, 23.193, 21.77], [-11.616, 23.198, 22.983], [-9.622, 21.212, 22.993], [-11.606, 21.222, 19.913], [-11.618, 25.19, 24.206], [-9.626, 27.184, 26.063], [-9.624, 27.181, 21.767], [-11.617, 27.179, 22.983], [-9.624, 25.193, 22.987], [-11.622, 25.182, 19.906], [-7.632, 13.235, 24.232], [-5.639, 15.227, 26.083], [-5.642, 15.23, 21.794], [-7.631, 15.231, 23.011], [-5.641, 13.232, 23.009], [-7.639, 13.249, 19.943], [-7.634, 17.224, 24.23], [-5.641, 19.216, 26.082], [-5.64, 19.214, 21.79], [-7.629, 19.216, 23.005], [-5.641, 17.22, 23.01], [-7.625, 17.232, 19.924], [-7.635, 21.211, 24.222], [-5.644, 23.205, 26.078], [-5.634, 23.194, 21.782], [-7.63, 23.201, 22.997], [-5.638, 21.209, 23.007], [-7.608, 21.214, 19.924], [0.906, 6.679, 16.333], [0.457, 3.351, 16.336], [0.011, 0.018, 16.326], [-1.759, 8.669, 16.358], [-2.188, 5.348, 16.341], [-2.628, 2.028, 16.328], [-4.421, 10.669, 16.332], [-4.862, 7.337, 16.349], [-5.307, 4.016, 16.357], [-7.055, 12.643, 16.302], [-7.504, 9.332, 16.286], [-7.959, 6.024, 16.304], [-9.727, 14.632, 16.353], [-10.167, 11.312, 16.352], [-10.603, 7.993, 16.335], [-12.396, 16.623, 16.323], [-12.845, 13.312, 16.337], [-13.278, 9.99, 16.35], [-1.022, 6.92, 14.788], [-1.456, 3.577, 14.78], [2.086, 8.204, 14.775], [-3.681, 8.878, 14.792], [-4.114, 5.539, 14.803], [-0.576, 10.213, 14.799], [-6.316, 10.873, 14.748], [-6.756, 7.543, 14.759], [-3.238, 12.207, 14.775], [-8.992, 12.84, 14.789], [-9.441, 9.547, 14.77], [-5.896, 14.216, 14.751], [-11.645, 14.841, 14.789], [-12.101, 11.544, 14.794], [-8.555, 16.178, 14.796], [1.622, 4.897, 14.771], [-14.761, 13.53, 14.772], [-11.2, 18.155, 14.78], [-0.292, 5.122, 13.241], [-0.732, 1.792, 13.234], [2.814, 6.434, 13.234], [-2.942, 7.102, 13.255], [-3.385, 3.783, 13.248], [0.154, 8.44, 13.245], [-5.58, 9.09, 13.222], [-6.024, 5.766, 13.236], [-2.493, 10.42, 13.252], [-8.26, 11.089, 13.227], [-8.694, 7.775, 13.222], [-5.145, 12.422, 13.22], [-10.916, 13.071, 13.248], [-11.367, 9.759, 13.251], [-7.826, 14.408, 13.24], [-13.568, 15.068, 13.241], [-14.011, 11.744, 13.243], [-10.467, 16.387, 13.243], [0.885, 6.641, 10.142], [0.443, 3.32, 10.142], [0.0, 0.0, 10.142], [-1.771, 8.633, 10.142], [-2.214, 5.313, 10.142], [-2.656, 1.992, 10.142], [-4.427, 10.625, 10.142], [-4.87, 7.305, 10.142], [-5.313, 3.984, 10.142], [-7.084, 12.618, 10.142], [-7.526, 9.297, 10.142], [-7.969, 5.977, 10.142], [-9.74, 14.61, 10.142], [-10.182, 11.289, 10.142], [-10.625, 7.969, 10.142], [-12.396, 16.602, 10.142], [-12.839, 13.282, 10.142], [-13.282, 9.961, 10.142], [-1.033, 6.862, 8.603], [-1.476, 3.542, 8.603], [2.066, 8.19, 8.603], [-3.689, 8.854, 8.603], [-4.132, 5.534, 8.603], [-0.59, 10.182, 8.603], [-6.346, 10.847, 8.603], [-6.788, 7.526, 8.603], [-3.247, 12.175, 8.603], [-9.002, 12.839, 8.603], [-9.445, 9.518, 8.603], [-5.903, 14.167, 8.603], [-11.658, 14.831, 8.603], [-12.101, 11.511, 8.603], [-8.559, 16.159, 8.603], [1.623, 4.87, 8.603], [-14.757, 13.503, 8.603], [-11.216, 18.151, 8.603], [-0.295, 5.091, 7.047], [-0.738, 1.771, 7.047], [2.804, 6.419, 7.047], [-2.952, 7.084, 7.047], [-3.394, 3.763, 7.047], [0.148, 8.412, 7.047], [-5.608, 9.076, 7.047], [-6.05, 5.755, 7.047], [-2.509, 10.404, 7.047], [-8.264, 11.068, 7.047], [-8.707, 7.748, 7.047], [-5.165, 12.396, 7.047], [-10.92, 13.06, 7.047], [-11.363, 9.74, 7.047], [-7.821, 14.388, 7.047], [-13.577, 15.052, 7.047], [-14.019, 11.732, 7.047], [-10.478, 16.381, 7.047]]}}], "notes_on_the_results": {"notes": ["in the first cell, the contact's top layer has distorted, by up to 0.27 Å, as in a charge density wave that fits this cell or by the sheet's pull, while the slab's bottom was held flat, so the barriers include any change that this makes in the contact"]}, "run_times": ["starting structure from the learned potential PET-MAD, 2 runs (48 to 174 atoms): 32 to 51 s each on 16 vCPUs (AMD EPYC).", "r²SCAN+rVV10 relaxation in our DFT code (48 atoms): 709 s on 16 vCPUs (Intel Xeon).", "r²SCAN+rVV10 single point in our DFT code (48 atoms): 112 s on 16 vCPUs (AMD EPYC).", "r²SCAN+rVV10 single points on the whole and its two parts in our DFT code (48 atoms): 92 s on 16 vCPUs (AMD EPYC).", "r²SCAN+rVV10 relaxation in our DFT code (174 atoms): 2,058 s on 60 vCPUs (AMD EPYC).", "r²SCAN+rVV10 single point in our DFT code (174 atoms): 426 s on 60 vCPUs (AMD EPYC).", "r²SCAN+rVV10 single points on the whole and its two parts in our DFT code (174 atoms): 476 s on 60 vCPUs (AMD EPYC).", "single point in r²SCAN+rVV10, in our DFT code (30 atoms): 71 s on 8 vCPUs (AMD EPYC).", "single point in r²SCAN+rVV10, in our DFT code (108 atoms): 185 s on 32 vCPUs (Intel Xeon).", "HSE06 run on the free sheet of BiOI for its spin–orbit shifts, without the coupling, started from r²SCAN, in our DFT code (6 atoms): 30 s on 16 vCPUs (Intel Xeon).", "HSE06 run on the free sheet of BiOI for its spin–orbit shifts, with the coupling, started from r²SCAN, in our DFT code (6 atoms): 369 s on 16 vCPUs (Intel Xeon)."]}